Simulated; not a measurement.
{"formula": "LiInP2O7", "space_group": "P2_1", "property": "lattice thermal conductivity", "of": {"temperature_K": 300}, "method": {"name": "the phonons' Boltzmann equation with three-phonon, four-phonon and isotope scattering, and wave-like tunnelling between branches, on forces from r²SCAN", "program": "The DFT code, phono3py 4.13 and FourPhonon 1.3, with our own scripts for the force constants", "known_error": "In our test of r²SCAN near 300 K on 44 crystals that are bonded in three dimensions, it lay typically 13% above single crystals' measured values and 50% above polycrystals', and one in ten was off by a factor of 2."}, "notes": ["The crystal is taken as perfectly ordered, and any mixing of its elements on one kind of site, as in a solid solution, would usually lower the conductivity, and greatly if their masses differ widely.", "The conductivity is a mean over directions, for the perfect lattice as it is at 0 K, whether or not that survives to this temperature.", "The force constants were fitted to the forces in 142 randomly displaced supercells, with Born charges found by perturbation theory with r²SCAN.", "The strongest bonds set the cubic forces' share, which says little of a loosely held atom.", "The carriers' medians are weighted by the heat that each mode carries, and that of the free path needn't be the product of the other two. These medians follow whichever modes still carry the heat, so more scattering can raise them.", "Branches are counted from the lowest at each wavevector.", "The phonons' mesh has 315 wavevectors, and a listed mode's share of the heat is that of all its equivalent wavevectors together. The modes nearest Γ also stand for the longer waves that the mesh misses, so their shares, and those of the lowest frequencies, depend on the mesh. The four-phonon rates are sampled at random, so the lifetime and share of a mode that is scattered mostly that way can be far off.", "Tunnelling between branches is in the conductivity, and is left out of the shares of the heat and of the medians.", "An element's sites are numbered in the order in which the structure lists them.", "Wavevectors q are in the reciprocal axes of the conventional cell.", "The remaining notes are on the crystal's structure and ground state.", "The gap in r²SCAN is typically 20 to 30% too narrow, by our tests."], "structure": {"cell": {"a": 4.915, "b": 8.461, "c": 7.098, "beta": 109.65}, "sites": [["Li", "2a", 0.1883, 0, 0.1676], ["In", "2a", 0.2165, 0.3579, 0.2326], ["P", "2a", 0.2012, 0.0706, 0.5776], ["P", "2a", 0.4039, 0.6771, 0.0314], ["O", "2a", 0.0682, 0.5444, 0.3697], ["O", "2a", 0.1377, 0.1524, 0.3766], ["O", "2a", 0.2101, 0.8226, 0.9934], ["O", "2a", 0.2336, 0.5234, 0.0047], ["O", "2a", 0.3658, 0.9183, 0.5802], ["O", "2a", 0.3915, 0.1751, 0.0885], ["O", "2a", 0.4051, 0.1939, 0.7365]], "relaxed_in": "r²SCAN", "starting_structure": "a calculated one from the Materials Project"}, "values": {"conductivity_W_per_m_K": 2.8, "conductivity_by_axis_W_per_m_K": {"a": 3.1, "b": 2.7, "c": 3.0}, "principal_conductivities_W_per_m_K": [2.2, 2.7, 3.5], "isotopically_pure_conductivity_W_per_m_K": 2.8, "conductivity_in_100_nm_grains_W_per_m_K": 1.9, "conductivity_by_axis_within_one_100_nm_grain_W_per_m_K": {"a": 2.1, "b": 1.9, "c": 2.0}, "frequency_below_which_heat_is_carried_in_100_nm_grains_cm-1": {"50%": 57, "90%": 178}, "percent_of_heat_by_the_lowest_three_branches_in_100_nm_grains": 74, "lattice_thermal_diffusivity_mm2_per_s": 1.3, "isochoric_heat_capacity_MJ_per_m3_K": 2.13, "heat_carriers": {"median_free_path_nm": 46, "median_speed_km_per_s": 3.0, "median_lifetime_ps": 13, "percent_of_heat_capacity_that_carries_half_the_heat": 0.4}, "frequency_below_which_heat_is_carried_cm-1": {"50%": 48, "90%": 133}, "percent_of_heat_by_frequency_cm-1": {"0 to 25": 7, "25 to 50": 45, "50 to 75": 27, "75 to 100": 6, "100 to 125": 3, "125 to 150": 3, "150 to 175": 2, "175 to 200": 1, "200 to 225": 0, "over 225": 5}, "percent_of_heat_by_branch": {"1": 31, "2": 31, "3": 21, "4": 2, "5": 2, "6": 1, "7 to 66": 12}, "modes_that_carry_the_most_heat": [{"branch": 2, "at": "q = (0, 1/5, 0)", "equivalent_wavevectors": 2, "frequency_cm-1": 33, "speed_km_per_s": 4.1, "lifetime_ps": 32, "percent_of_heat": 4.0}, {"branch": 1, "at": "q = (1/9, 0, 0)", "equivalent_wavevectors": 2, "frequency_cm-1": 24, "speed_km_per_s": 3.3, "lifetime_ps": 51, "percent_of_heat": 3.9}, {"branch": 3, "at": "q = (1/9, 0, −1/7)", "equivalent_wavevectors": 2, "frequency_cm-1": 58, "speed_km_per_s": 6.0, "lifetime_ps": 16, "percent_of_heat": 3.8}, {"branch": 3, "at": "q = (1/9, 0, 0)", "equivalent_wavevectors": 2, "frequency_cm-1": 41, "speed_km_per_s": 5.4, "lifetime_ps": 17, "percent_of_heat": 3.4}, {"branch": 1, "at": "q = (0, 0, 1/7)", "equivalent_wavevectors": 2, "frequency_cm-1": 21, "speed_km_per_s": 3.0, "lifetime_ps": 61, "percent_of_heat": 3.3}, {"branch": 1, "at": "q = (0, 1/5, 0)", "equivalent_wavevectors": 2, "frequency_cm-1": 28, "speed_km_per_s": 3.5, "lifetime_ps": 33, "percent_of_heat": 3.0}, {"branch": 2, "at": "q = (1/9, 1/5, 0)", "equivalent_wavevectors": 4, "frequency_cm-1": 38, "speed_km_per_s": 3.4, "lifetime_ps": 21, "percent_of_heat": 2.9}, {"branch": 2, "at": "q = (1/9, 0, 0)", "equivalent_wavevectors": 2, "frequency_cm-1": 29, "speed_km_per_s": 3.4, "lifetime_ps": 36, "percent_of_heat": 2.9}], "heat_capacity_weighted_anharmonic_linewidth_percent_of_frequency": 2.7, "cubic_forces_at_classical_thermal_displacements_percent_of_harmonic": 13, "four_phonon_percent_of_heat_carrying_phonons_scattering": 28, "tunnelling_percent_of_conductivity": 11}, "ground_state": {"method": "r²SCAN", "program": "dft", "energy_above_hull_meV_per_atom": 0, "magnetic_order": "none"}, "notes_on_the_results": {"notes": ["The direction of the lowest principal value lies 32° from the normal to a and b.", "The conductivity would be 46% higher without four-phonon scattering, and unchanged in the relaxation-time approximation.", "Our own correction for the longest sound waves, which phono3py's mesh samples poorly, gives 19% of the conductivity.", "The grains' walls are taken to scatter every phonon. The conductivity in grains includes 0.31 W/(m K) of tunnelling, which was calculated again with the walls' scattering added to the modes' widths. The values by axis within one grain include tunnelling.", "Tunnelling isn't calculated again for the mean values without four-phonon scattering and with one isotope of each element, but is held at 0.30 W/(m K).", "By the fitted force constants, the lowest optical mode at Γ is 87 cm⁻¹, with 51% of its kinetic energy on O (13% on O6), 24% on In and 24% on P (13% on P1 and 11% on P2); and the lowest mode of the waves that double the cell, at q = (0, 0, 1/2), is 54 cm⁻¹, moving the atoms mostly along a, with 39% of its kinetic energy on O, 38% on In and 21% on P (11% on P2). A mode can be low because its atoms are heavy, so these shares needn't show which atom is held most loosely.", "A separate calculation of its harmonic spectrum, by frozen waves, found no imaginary mode at its own wavevectors."]}, "run_times": {"this_property": ["Drawing of randomly displaced supercells: 4 s on 4 vCPUs (AMD EPYC).", "r²SCAN single point, 130 runs: from 6 s (88 atoms, 3 k-points) to 23 s (110 atoms, 2×2×2 k-mesh) on 16 vCPUs (AMD EPYC), summing to 25 min.", "r²SCAN single point, 16 runs (66 atoms, 4 k-points): 16 to 18 s each on 4 vCPUs (AMD EPYC), summing to 4.5 min.", "r²SCAN DFPT permittivity and Born charges with their ground state (22 atoms, 40 k-points, further k-points of its own for the field's response): 16 s on 16 vCPUs (AMD EPYC).", "phono3py and FourPhonon, phonon Boltzmann transport with three-phonon scattering and randomly sampled four-phonon processes, after a fit of force constants to given forces (22 atoms, 315 three-phonon q-points): 36 min on 16 vCPUs (AMD EPYC).", "Together these used 17 vCPU-hours."]}}